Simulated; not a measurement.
{"formula": "Sr3NiRhO6", "space_group": "R-3c", "property": "magnetic ground state among collinear orders", "method": {"name": "r²SCAN+U (U = 2.4 eV on Ni)", "program": "dft", "known_error": "On oxides and halides with a U in our tests, it told rightly whether a magnet has a net moment or is an antiferromagnet in 158 of 184, missed measured ordered moments by 0.3 μB on average, and gave an order to 10 of 11 that really have none. Its competing phases and elements may have used one too. Put on one zero, their energies agreed within 0.13 meV per atom in nine of ten, but about one magnetic run in fifty ended in another state."}, "notes": ["The moments are spins alone, and a site's is that within a sphere whose radius is about 0.4 of its atom's shortest bond. That holds only a third to three quarters of a 4d or 5d ion's spin."], "caution": "Some of these results are doubtful; see the notes after them.", "structure": {"cell": {"a": 9.593, "c": 11.057}, "sites": [["Sr", "18e", 0.3657, 0, 0.25], ["Ni", "6a", 0, 0, 0.25], ["Rh", "6b", 0, 0, 0], ["O", "36f", 0.0259, 0.174, 0.3863]], "relaxed_in": "r²SCAN+U (U = 2.4 eV on Ni)", "starting_structure": "a calculated one from the Materials Project"}, "values": {"magnetic_order": "ferrimagnetic", "kind_of_order_is_decided_in_this_method": true, "net_moment_μB_per_formula_unit": 1.0, "magnetisation_T": 0.079, "site_moments_μB": {"Ni": 1.66, "Rh": -0.5, "O": [0.03, -0.03]}, "list_of_orders_from_another_structure_or_filling": [{"order": "the ground state's order (spins opposed in all of the Ni–Rh pairs at 2.76 Å, none of the Ni–Ni pairs at 5.52 Å and all of the Ni–Rh pairs at 5.62 Å)", "energy_meV_per_magnetic_atom": -36}, {"order": "spins opposed in all of the Ni–Rh pairs at 2.76 Å, none of the Ni–Ni pairs at 5.52 Å and 1/3 of the Ni–Rh pairs at 5.62 Å", "energy_meV_per_magnetic_atom": -35}, {"order": "spins opposed in half of the Ni–Rh pairs at 2.76 Å, none of the Ni–Ni pairs at 5.52 Å and half of the Ni–Rh pairs at 5.62 Å", "energy_meV_per_magnetic_atom": -15.5}, {"order": "parallel spins", "energy_meV_per_magnetic_atom": 0}]}, "ground_state": {"method": "r²SCAN+U", "program": "dft", "energy_above_hull_meV_per_atom": 3}, "notes_on_the_results": {"notes": ["By their coarse meshes of k-points, the list's energies can be several meV off.", "The runs in the list of orders had another structure, spin state or filling of the orbitals than the ground state, so their energies don't measure the coupling of its spins.", "Spins are opposed in all of the Ni–Rh pairs at 2.76 Å.", "This is the lowest state found from 14 collinear starts. The list's distances and energies, per Ni or Rh atom, are from rougher runs with fewer k-points, on the structure to which parallel spins first relaxed. With the two compared states relaxed and with the full k-points, this state lies 17.6 meV per Ni or Rh atom below parallel spins. The list leaves out further states, from −13.2 up.", "Parallel spins gain 27 meV per Ni or Rh atom on leaving the crystal's symmetry, under which the electrons share a degenerate level's orbitals equally. That comes from filling some of those orbitals rather than others, together with the distortion, and mostly from the filling if the atoms hardly move. The comparison of the orders allows for it.", "A distortion to a lower symmetry strains the crystal by up to 0.8% and shifts atoms by up to 0.04 Å, which is averaged out in the structure that is given. Before that averaging, Ni has 6 O (2 at 2.13, 2 at 2.18 and 2 at 2.20 Å); Rh has 6 O (4 at 1.99 and 2 at 2.04 Å).", "The electrons with a U may settle in several states, and this is the lowest that a search found in this cell.", "The crystal has moments on Rh, which has no U, and in our tests on such compounds so narrow a gap in r²SCAN+U was typically a seventh of HSE06's.", "The ground state leaves out spin–orbit coupling, which is strong on Rh, and can change or remove the moments, and with them the order and any gap."]}}